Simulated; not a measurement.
{"formula": "U2OsAl3", "space_group": "P6_3/mmc", "property": "Mössbauer parameters", "of": {"nucleus": "189Os"}, "method": {"name": "r²SCAN", "program": "dft", "known_error": "These runs use the DFT code's usual PAW data, as the ground state did."}, "notes": ["The parameters are for atoms at rest. Velocities are for the γ ray of 36.2 keV. The coupling is eQVzz, for the ground level's tabulated quadrupole moment Q of +860 mb (Stone, IAEA, INDC(NDS)-0833, 2021).", "The hyperfine field rests on the calculated magnetic order, leaves out its orbital and dipolar parts, which can be as large, and isn't given as a value. It has hardly been tested at this nucleus, and may be several times off.", "The isomer shift is against a source of ¹⁸⁹Ir, from the density at the nucleus by a straight line that is fitted to the measured shifts of 5 sites. So few sites, none of them in an alloy, make the known error itself unsure, and three of them are complex ions, which we calculated in salts of our own choice. We haven't compared this nucleus's calculated couplings with measured ones.", "Spin–orbit coupling is left out, which can move the gradients at and beside U and Os. In our tests it moved some heavy elements' by next to nothing, and Bi's in Bi₂Se₃ by over half.", "The gradients are those of the magnetic state, whose order, uneven filling of the orbitals or slight distortion can give a site a gradient or an asymmetry that the structure's symmetry forbids.", "The remaining notes are on the crystal's structure and ground state.", "A partly filled 5f shell has several states in r²SCAN, and a calculation can end in one that is up to 0.1 eV per atom above the lowest, with another gap and another ranking of the magnetic orders. In our tests, r²SCAN's volumes for metals with moments on uranium ran from 4% too small to 7% too large.", "DFT can miss strong correlation in the 5f bands of uranium, so the real states at the Fermi level may be quite different.", "r²SCAN can give a metal moments that are too large, or that the real one lacks, and can choose the wrong order."], "caution": "The crystal's structure or ground state is in some doubt; see the notes after the results.", "structure": {"cell": {"a": 5.438, "c": 8.829}, "sites": [["U", "4f", "1/3", "2/3", 0.0486], ["Os", "2a", 0, 0, 0], ["Al", "6h", 0.8377, 0.6754, 0.25]], "relaxed_in": "r²SCAN", "starting_structure": "a calculated one from the Materials Project"}, "values": {"sites": {"Os": {"isomer_shift_mm_per_s": -0.58, "quadrupole_coupling_mm_per_s": 5.82, "Vzz_1e21_V_per_m2": 8.18, "asymmetry": 0, "Vzz_axis": "along c", "contact_hyperfine_field_T": null}}}, "ground_state": {"method": "r²SCAN", "program": "dft", "energy_above_hull_meV_per_atom": 0, "magnetic_order": "ferromagnetic"}, "notes_on_the_results": {"notes": ["At Os the calculation gives a contact hyperfine field of −9.3 T, counted as positive along the crystal's net spin moment.", "By Löwdin's projections in the DFT code, Os's d orbitals hold 7.00 electrons, and dxy + dx²−y² − (dxz + dyz)/2 − dz² is +0.05, with z along the axis of Vzz. These counts move charge from anions to cations, so they compare only between sites with like neighbours, and to about 0.03 electron. A positive imbalance makes Vzz more positive, but uneven p orbitals, which aren't counted, often outweigh it.", "The remaining notes are on the crystal's structure and ground state.", "The ground state's moments on uranium are the spins alone, without the orbital moments that spin–orbit coupling brings. The real moments on uranium, and their order, may be quite different, and in many such metals they vanish."]}, "run_times": {"this_property": ["r²SCAN single point with electric field gradients (12 atoms, 1,152 k-points, spin-polarised): 2.7 min on 4 vCPUs (Intel Xeon).", "r²SCAN single point with electric field gradients on a coarser k-mesh as a check (12 atoms, 486 k-points, spin-polarised): 3.6 min on 4 vCPUs (Intel Xeon).", "r²SCAN single point (12 atoms, 600 k-points, spin-polarised): 48 s on 16 vCPUs (AMD EPYC).", "Together these used 38 vCPU-minutes."]}}